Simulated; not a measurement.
{"formula": "Sr3MgNb2O9", "space_group": "P-3m1", "property": "elastic stiffness", "method": {"name": "r²SCAN, from the stresses under strains of about 1% with the atoms relaxed, at 0 K", "program": "dft", "known_error": "In our tests of r²SCAN on semiconductors and insulators without moments, the bulk modulus was typically 6% from the measured one (167 crystals), and the shear modulus 4%, mostly too high (57)."}, "notes": ["The constants are the independent ones, in Voigt's notation, with x along a and y in the plane of a and b.", "The first three moduli are a polycrystal's, as Hill's means of Reuss's and Voigt's bounds, and they give the sound speeds and the Debye temperature. The hydrostatic bulk modulus is a single crystal's, in the limit of zero pressure. The minimum conductivity is Cahill's estimate of what vibrations alone would carry in the same solid fully disordered, at high temperature, and isn't the crystal's.", "An elastically stable crystal can still have unstable vibrations.", "The remaining notes are on the crystal's structure and ground state.", "In a wide-gap oxide of Ti, V, Nb, Ta, Mo or W, the gap in r²SCAN is typically 0 to 15% below the measured edge of absorption, by our tests."], "values": {"bulk_modulus_GPa": 151, "shear_modulus_GPa": 90.2, "young_modulus_GPa": 225, "poisson_ratio": 0.25, "elastically_stable": true, "elastic_constants_GPa": {"C11": 273, "C12": 89.7, "C13": 88.1, "C33": 278, "C44": 86.9, "C14": 2.6}, "density_g_per_cm3": 5.32, "hydrostatic_bulk_modulus_GPa": 151, "bulk_modulus_bounds_GPa": [151, 151], "shear_modulus_bounds_GPa": [90.1, 90.2], "universal_anisotropy_index": 0.01, "bulk_over_shear_modulus": 1.67, "young_moduli_along_x_y_z_GPa": [229, 229, 235], "linear_compressibilities_along_x_y_z_per_TPa": [2.23, 2.23, 2.19], "longitudinal_sound_speed_km_per_s": 7.14, "transverse_sound_speed_km_per_s": 4.12, "mean_sound_speed_km_per_s": 4.57, "debye_temperature_K": 581, "minimum_lattice_thermal_conductivity_W_per_m_K": 1.6}, "measured": ["Measured: density 5.378 g/cm³ (hexagonal perovskite, ceramic, X-ray density)."], "structure": {"cell": {"a": 5.66, "c": 6.948}, "sites": [["Sr", "1a", 0, 0, 0], ["Sr", "2d", "1/3", "2/3", 0.3323], ["Mg", "1b", 0, 0, 0.5], ["Nb", "2d", "1/3", "2/3", 0.8189], ["O", "3e", 0.5, 0, 0], ["O", "6i", 0.169, 0.831, 0.6717]], "relaxed_in": "r²SCAN", "starting_structure": "a calculated one, made by putting other elements into a structure from the Materials Project or the Crystallography Open Database and relaxing it with the learned potential PET-OMat"}, "ground_state": {"method": "r²SCAN", "program": "dft", "energy_above_hull_meV_per_atom": 11, "magnetic_order": "none"}, "notes_on_the_results": {"notes": ["The remaining notes are on the crystal's structure and ground state.", "The crystal lies 11 meV per atom above another structure of this formula, one from our own calculations in space group P-3c1."]}, "run_times": {"this_property": ["r²SCAN relaxation in a fixed cell for the elastic constants, 5 runs (15 atoms, 5×5×5 k-mesh): from 7 s (3 steps) to 20 s (6 steps) on 16 vCPUs (AMD EPYC), summing to 69 s."]}}